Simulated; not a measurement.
{"material": "amorphous Al₆₀Hf₂₀Si₂₀ oxide", "family": "amorphous high-κ oxides", "design": {"base": "Al", "second": "Si", "second_percent": 20, "third": "Hf", "third_percent": 20, "fourth": null, "fourth_percent": 0, "nitrogen": 0}, "nominal_atomic_percent": {"Al": 22.22, "Hf": 7.41, "O": 62.96, "Si": 7.41}, "method": "The learned potential PET-MAD-S 1.6 cooled 6 melts of about 99 atoms (starting temperature 3200 to 4400 K) at 71 to 96 K/ps, with its pressure corrected to DFT's, to 45% of their starting temperature, and then to 300 K in a few ps. r²SCAN+rVV10 then relaxed each glass's atoms and volume at 0 K. Springs kept the hot anions from pairing. So fast a quench leaves more disorder than a real glass has, and the composition may really crystallise or unmix. VASP then calculated the cells in r²SCAN+rVV10 at one k-point, without spin. A cell counts as relaxed if no force is over 0.15 eV/Å. A learned potential proposes how the ions follow a strain or a field, and directions in which it slides are pinned. That can leave one cell's modulus a fifth too high. The moduli are Voigt's averages, an upper bound. Neighbours are counted within 1.32 times the cation's usual distance to its three nearest anions, and their means are over the cations. The mean bond length averages each kind of bond's median. The formation energy is from the elements' crystals and molecules, whose runs had their own cutoff and k-meshes, with no correction. The electrons' responses are plain r²SCAN's. The spectrum is of independent electrons on a finer mesh, with the empty bands raised by HSE06's shift. Tauc's line is fitted where α is 30,000 to 200,000 per cm, and no gap is given where it ends well below the cells' lowest transitions. The index is at 633 nm, from ε∞ in a finite field, with that spectrum's dispersion.", "check_against_measurements": {"summary": "Against measurements on dense films and bulk glasses of oxides and oxynitrides, this method's mean error, and its root-mean-square error in a change, were: density 1% low and 5% (45 cases); Young's modulus 18% low and 21% (29 cases); index 1% high and 3% (34 cases); dielectric constant κ 3% low and 37% (76 cases); Tauc gap 13% low and 23% (31 cases, and 1 with no value). Over amorphous materials of all sorts, they were 1% high and 2% for 50 bond lengths, and 1% high and 13% for 53 coordination numbers. No formation energy or thermal conductivity was compared.", "properties": {"density": {"bar": "met", "least_change_taken_as_resolved": "12%"}, "Young's modulus": {"bar": "missed, with an error in a change of 21% (23% among films), against a bar of 11% and 64% for predicting no change", "least_change_taken_as_resolved": "26%"}, "refractive index": {"bar": "missed, with an error in a change of 4.1% among films, against a bar of 3.5% and 19% for predicting no change", "least_change_taken_as_resolved": "7%"}, "dielectric constant κ": {"bar": "missed, with an error in a change of 37% (45% among films), against a bar of 15% and 90% for predicting no change", "least_change_taken_as_resolved": "57%"}, "Tauc gap": {"bar": "missed, with an error in a change of 23%, against a bar of 9% and 39% for predicting no change", "least_change_taken_as_resolved": "26%"}, "mean bond length": {"bar": "missed, with an error in a change of 2.7% among films, against a bar of 2% and 22% for predicting no change", "least_change_taken_as_resolved": "4%"}, "mean coordination number": {"bar": "missed, with an error in a change of 13% (15% among films), against a bar of 10% and 69% for predicting no change", "least_change_taken_as_resolved": "17%"}}}, "density_g_per_cm3": {"mean": 4.433, "standard_error": 0.06, "cells": 6}, "youngs_modulus_gpa": {"mean": 130.256, "standard_error": 3.886, "cells": 6}, "refractive_index": {"mean": 1.725, "standard_error": 0.013, "cells": 4}, "static_dielectric_constant": {"mean": 9.339, "standard_error": 0.67, "cells": 4}, "tauc_gap_ev": {"mean": 6.023, "standard_error": 0.048, "cells": 4}, "mean_coordination": {"mean": 4.814, "standard_error": 0.027, "cells": 6}, "mean_bond_length_angstrom": {"mean": 1.855, "standard_error": 0.004, "cells": 6}, "formation_energy_ev_per_atom": {"mean": -3.251, "standard_error": 0.003, "cells": 6}, "reuss_lower_bound_on_youngs_modulus_gpa": 115.973, "neighbours": {"Al": {"O": {"number": 4.614, "median_distance_angstrom": 1.81}}, "Hf": {"O": {"number": 6.182, "median_distance_angstrom": 2.099}}, "O": {"Al": {"number": 1.628, "median_distance_angstrom": 1.81}, "Hf": {"number": 0.727, "median_distance_angstrom": 2.099}, "Si": {"number": 0.476, "median_distance_angstrom": 1.632}}, "Si": {"O": {"number": 4.045, "median_distance_angstrom": 1.632}}}, "spectrum": {"note": "Near and below the gap it includes the defect states that so fast a quench leaves.", "photon_energy_ev": [5.0, 5.5, 6.0, 6.5, 7.0, 7.5, 8.0, 8.5, 9.0], "epsilon_2": [0.0, 0.005, 0.025, 0.165, 0.492, 1.087, 1.565, 1.923, 2.178]}, "notes_on_the_results": {"remarks": ["HSE06's highest filled and lowest empty levels at Γ, which may be a defect's, lie 5.30, 5.29, 5.63, 5.63 eV apart in the cells. It puts the six levels on each side of the gap 1.19 eV further apart, on average, than r²SCAN does.", "Tauc's line is fitted to the cells' mean r²SCAN spectrum of independent electrons, raised by that much, where α is 30,000 to 200,000 cm⁻¹. α first reaches 10,000 cm⁻¹ at 6.20 eV and 100,000 cm⁻¹ at 7.10 eV.", "The cells' own indices are 1.754, 1.697, 1.708, 1.740, and those cells' mean density is 4.407 g/cm³."]}, "run_times": ["melt and quench on the learned potential PET-MAD-S 1.6 (with VASP's single points, to correct its pressure), 6 runs (97 to 100 atoms): 2,872 to 7,559 s each on 4 vCPUs (AMD EPYC, Intel Xeon).", "r²SCAN+rVV10 relaxation in VASP, 6 runs (97 to 100 atoms): 228 to 425 s each on 16 vCPUs (AMD EPYC, Intel Xeon).", "r²SCAN response to a field in VASP, 4 runs (97 to 100 atoms): 950 to 1,781 s each on 16 vCPUs (AMD EPYC).", "r²SCAN+rVV10 force constants in VASP, 4 runs (97 to 100 atoms): 400 to 980 s each on 16 vCPUs (AMD EPYC).", "r²SCAN+rVV10 elastic constants in VASP, 6 runs (97 to 100 atoms): 679 to 966 s each on 16 vCPUs (AMD EPYC, Intel Xeon).", "HSE06 levels in VASP, 4 runs (97 to 100 atoms): 111 to 189 s each on 16 vCPUs (AMD EPYC, Intel Xeon).", "r²SCAN optical spectrum in VASP, 4 runs (97 to 100 atoms): 447 to 600 s each on 16 vCPUs (AMD EPYC, Intel Xeon)."]}